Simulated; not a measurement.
{"formula": "C14H14CoN8O2", "space_group": "P2_1/c", "property": "infrared spectrum", "method": {"name": "r²SCAN+rVV10, from the harmonic vibrations at Γ and the Born charges, with those charges from Berry phases, and with the electronic permittivity in HSE06", "program": "dft", "known_error": "In our tests of r²SCAN on 200 measured infrared and Raman lines of 41 crystals, half of the frequencies were within 1.6% and nine in ten within 7%, soft ones worst, but no intensity was compared with a measurement; none of those tests was on a magnet."}, "notes": ["In our tests HSE06's electronic permittivity was 5% below the measured one in MnO, and 7 to 25% below PBEsol+U's in four oxides.", "By symmetry, the optical modes are 57Ag + 57Bg, seen in Raman spectra alone; and 59Au + 58Bu, seen in infrared spectra alone.", "Only a few kinds of bond are examined in naming a mode's motion, so it may also stretch others.", "The lines are at their harmonic, transverse frequencies. Stability away from Γ wasn't calculated. Intensities are areas, averaged over directions and for a mole of the formula as it's written. A relative one has the largest as 100, and is null where symmetry forbids the line. Brackets give the direction of the field that is absorbed. Only the main shares of the kinetic energy are given.", "Harmonic stretches of bonds to H lie several per cent above the real ones.", "The remaining notes are on the crystal's structure and ground state.", "r²SCAN makes azides too stable beside N₂. So an azide can seem stable though the real one would release energy by giving off N₂.", "Without a U, the gap in r²SCAN+rVV10 of a compound with moments on an open d shell can be several times too narrow.", "r²SCAN+rVV10 can choose the wrong magnetic order, or give one to a crystal that really has none."], "caution": "Some of these results are doubtful; see the notes after them.", "structure": {"cell": {"a": 11.478, "b": 8.32, "c": 7.804, "beta": 94.16}, "sites": [["Co", "2a", 0, 0, 0], ["C", "4e", 0.1237, 0.1761, 0.5202], ["C", "4e", 0.2035, 0.0583, 0.4837], ["C", "4e", 0.2436, 0.1242, 0.9321], ["C", "4e", 0.3069, 0.1028, 0.4143], ["C", "4e", 0.328, 0.2336, 0.8914], ["C", "4e", 0.3732, 0.6921, 0.909], ["C", "4e", 0.3929, 0.52, 0.8626], ["O", "4e", 0.4757, 0.021, 0.2831], ["N", "4e", 0.0552, 0.6008, 0.2771], ["N", "4e", 0.0813, 0.7223, 0.215], ["N", "4e", 0.1107, 0.661, 0.6445], ["N", "4e", 0.1412, 0.1677, 0.9915], ["H", "4e", 0.0423, 0.1434, 0.5729], ["H", "4e", 0.1831, 0.5664, 0.0057], ["H", "4e", 0.2561, -0.0037, 0.915], ["H", "4e", 0.2906, 0.7325, 0.8443], ["H", "4e", 0.3651, 0.7044, 0.047], ["H", "4e", 0.4078, 0.1917, 0.84], ["H", "4e", 0.4442, 0.7333, 0.3692]], "relaxed_in": "r²SCAN+rVV10", "starting_structure": "a measured one from the Crystallography Open Database"}, "values": {"infrared_active_lines": 117, "strongest_line_cm-1": 2128, "its_intensity_km_per_mol": 3968, "total_intensity_km_per_mol": 10070, "highest_polar_longitudinal_frequency_cm-1": 3220, "lines": [{"frequency_cm-1": 47, "symmetry": "Ag", "relative_intensity": null, "raman_active": true, "kinetic_energy": "C 51%, N 21%, O 19%"}, {"frequency_cm-1": 49, "symmetry": "Au (∥ b)", "relative_intensity": 0, "raman_active": false, "kinetic_energy": "O 32%, C 31%, N 19%"}, {"frequency_cm-1": 54, "symmetry": "Bu (⊥ b)", "relative_intensity": 0, "raman_active": false, "kinetic_energy": "O 36%, C 29%, N 16%", "motion": "turns C₇H₇ON groups"}, {"frequency_cm-1": 60, "symmetry": "Bg", "relative_intensity": null, "raman_active": true, "kinetic_energy": "N 61%, C 28%"}, {"frequency_cm-1": 64, "symmetry": "Au (∥ b)", "relative_intensity": 0, "raman_active": false, "kinetic_energy": "O 36%, C 30%, N 18%"}, {"frequency_cm-1": 66, "symmetry": "Bg", "relative_intensity": null, "raman_active": true, "kinetic_energy": "N 45%, C 42%"}, {"frequency_cm-1": 73, "symmetry": "Bu (⊥ b)", "relative_intensity": 0, "raman_active": false, "kinetic_energy": "C 55%, O 28%", "motion": "shifts C₇H₇ON groups"}, {"frequency_cm-1": 74, "symmetry": "Bg", "relative_intensity": null, "raman_active": true, "kinetic_energy": "C 42%, O 39%, H 15%", "motion": "turns C₇H₇ON groups"}, {"frequency_cm-1": 78, "symmetry": "Au (∥ b)", "relative_intensity": 0, "raman_active": false, "kinetic_energy": "C 54%, N 18%, H 15%"}, {"frequency_cm-1": 80, "symmetry": "Ag", "relative_intensity": null, "raman_active": true, "kinetic_energy": "C 58%, N 31%"}, {"frequency_cm-1": 88, "symmetry": "Ag", "relative_intensity": null, "raman_active": true, "kinetic_energy": "N 38%, C 30%, O 24%"}, {"frequency_cm-1": 92, "symmetry": "Au (∥ b)", "relative_intensity": 0, "raman_active": false, "kinetic_energy": "C 55%, O 17%", "motion": "shifts C₇H₇ON groups"}, {"frequency_cm-1": 94, "symmetry": "Ag", "relative_intensity": null, "raman_active": true, "kinetic_energy": "O 49%, C 34%"}, {"frequency_cm-1": 99, "symmetry": "Bg", "relative_intensity": null, "raman_active": true, "kinetic_energy": "C 40%, O 28%, N 24%"}, {"frequency_cm-1": 105, "symmetry": "Bu (⊥ b)", "relative_intensity": 0, "raman_active": false, "kinetic_energy": "C 39%, N 25%, O 19%"}, {"frequency_cm-1": 110, "symmetry": "Bg", "relative_intensity": null, "raman_active": true, "kinetic_energy": "C 62%, O 17%"}, {"frequency_cm-1": 114, "symmetry": "Bu (⊥ b)", "relative_intensity": 0, "raman_active": false, "kinetic_energy": "C 63%, N 16%, H 16%", "motion": "turns C₇H₇ON groups"}, {"frequency_cm-1": 114, "symmetry": "Ag", "relative_intensity": null, "raman_active": true, "kinetic_energy": "C 64%"}, {"frequency_cm-1": 115, "symmetry": "Au (∥ b)", "relative_intensity": 0, "raman_active": false, "kinetic_energy": "N 41%, C 26%, Co 18%"}, {"frequency_cm-1": 115, "symmetry": "Bg", "relative_intensity": null, "raman_active": true, "kinetic_energy": "C 63%, N 22%", "motion": "shifts C₇H₇ON groups"}, {"frequency_cm-1": 119, "symmetry": "Au (∥ b)", "relative_intensity": 0, "raman_active": false, "kinetic_energy": "C 52%, N 26%"}, {"frequency_cm-1": 125, "symmetry": "Ag", "relative_intensity": null, "raman_active": true, "kinetic_energy": "C 63%, N 19%", "motion": "shifts C₇H₇ON groups"}, {"frequency_cm-1": 130, "symmetry": "Bu (⊥ b)", "relative_intensity": 0, "raman_active": false, "kinetic_energy": "C 36%, Co 29%, O 18%"}, {"frequency_cm-1": 131, "symmetry": "Bg", "relative_intensity": null, "raman_active": true, "kinetic_energy": "C 57%, O 16%, N 15%"}, {"frequency_cm-1": 141, "symmetry": "Bu (⊥ b)", "relative_intensity": 0, "raman_active": false, "kinetic_energy": "C 58%, H 20%", "motion": "bends C₇H₇ON groups"}, {"frequency_cm-1": 142, "symmetry": "Au (∥ b)", "relative_intensity": 0, "raman_active": false, "kinetic_energy": "C 35%, N 26%, H 24%"}, {"frequency_cm-1": 146, "symmetry": "Ag", "relative_intensity": null, "raman_active": true, "kinetic_energy": "C 57%, N 23%"}, {"frequency_cm-1": 150, "symmetry": "Ag", "relative_intensity": null, "raman_active": true, "kinetic_energy": "C 58%, N 23%", "motion": "turns C₇H₇ON groups"}, {"frequency_cm-1": 154, "symmetry": "Bg", "relative_intensity": null, "raman_active": true, "kinetic_energy": "C 66%, H 21%", "motion": "turns C₇H₇ON groups"}, {"frequency_cm-1": 154, "symmetry": "Bu (⊥ b)", "relative_intensity": 0, "raman_active": false, "kinetic_energy": "N 55%, C 28%"}, {"frequency_cm-1": 154, "symmetry": "Au (∥ b)", "relative_intensity": 0, "raman_active": false, "kinetic_energy": "H 54%, N 25%", "motion": "bends C₇H₇ON groups"}, {"frequency_cm-1": 166, "symmetry": "Au (∥ b)", "relative_intensity": 0, "raman_active": false, "kinetic_energy": "C 47%, N 31%, H 16%"}, {"frequency_cm-1": 172, "symmetry": "Bg", "relative_intensity": null, "raman_active": true, "kinetic_energy": "H 83%", "motion": "bends C₇H₇ON groups"}, {"frequency_cm-1": 173, "symmetry": "Au (∥ b)", "relative_intensity": 0, "raman_active": false, "kinetic_energy": "N 32%, H 25%, C 22%"}, {"frequency_cm-1": 173, "symmetry": "Bu (⊥ b)", "relative_intensity": 1, "raman_active": false, "kinetic_energy": "N 59%, C 28%"}, {"frequency_cm-1": 175, "symmetry": "Ag", "relative_intensity": null, "raman_active": true, "kinetic_energy": "N 66%, C 25%"}, {"frequency_cm-1": 182, "symmetry": "Bg", "relative_intensity": null, "raman_active": true, "kinetic_energy": "N 50%, C 35%"}, {"frequency_cm-1": 186, "symmetry": "Ag", "relative_intensity": null, "raman_active": true, "kinetic_energy": "N 87%", "motion": "shifts N₃ groups"}, {"frequency_cm-1": 186, "symmetry": "Bu (⊥ b)", "relative_intensity": 1, "raman_active": false, "kinetic_energy": "N 75%, Co 16%"}, {"frequency_cm-1": 189, "symmetry": "Au (∥ b)", "relative_intensity": 0, "raman_active": false, "kinetic_energy": "N 45%, Co 24%, C 24%"}, {"frequency_cm-1": 189, "symmetry": "Bg", "relative_intensity": null, "raman_active": true, "kinetic_energy": "N 73%, C 21%", "motion": "shifts N₃ groups"}, {"frequency_cm-1": 194, "symmetry": "Au (∥ b)", "relative_intensity": 0, "raman_active": false, "kinetic_energy": "Co 35%, N 29%, C 22%"}, {"frequency_cm-1": 204, "symmetry": "Bu (⊥ b)", "relative_intensity": 0, "raman_active": false, "kinetic_energy": "Co 61%, N 17%"}, {"frequency_cm-1": 205, "symmetry": "Bu (⊥ b)", "relative_intensity": 0, "raman_active": false, "kinetic_energy": "H 76%", "motion": "bends C₇H₇ON groups"}, {"frequency_cm-1": 212, "symmetry": "Ag", "relative_intensity": null, "raman_active": true, "kinetic_energy": "H 63%, N 22%", "motion": "bends C₇H₇ON groups"}, {"frequency_cm-1": 214, "symmetry": "Bg", "relative_intensity": null, "raman_active": true, "kinetic_energy": "N 95%", "motion": "turns N₃ groups"}, {"frequency_cm-1": 220, "symmetry": "Au (∥ b)", "relative_intensity": 1, "raman_active": false, "kinetic_energy": "N 39%, Co 31%, C 21%"}, {"frequency_cm-1": 221, "symmetry": "Ag", "relative_intensity": null, "raman_active": true, "kinetic_energy": "N 48%, H 34%, C 18%", "motion": "bends C₇H₇ON groups"}, {"frequency_cm-1": 224, "symmetry": "Bu (⊥ b)", "relative_intensity": 0, "raman_active": false, "kinetic_energy": "Co 34%, C 27%, N 22%"}, {"frequency_cm-1": 233, "symmetry": "Bg", "relative_intensity": null, "raman_active": true, "kinetic_energy": "N 61%, C 30%"}, {"frequency_cm-1": 235, "symmetry": "Bu (⊥ b)", "relative_intensity": 1, "raman_active": false, "kinetic_energy": "C 32%, N 31%, Co 18%", "motion": "bends C₇H₇ON groups"}, {"frequency_cm-1": 240, "symmetry": "Au (∥ b)", "relative_intensity": 0, "raman_active": false, "kinetic_energy": "N 55%, C 22%, Co 16%"}, {"frequency_cm-1": 243, "symmetry": "Ag", "relative_intensity": null, "raman_active": true, "kinetic_energy": "N 81%, C 16%"}, {"frequency_cm-1": 257, "symmetry": "Bg", "relative_intensity": null, "raman_active": true, "kinetic_energy": "C 51%, N 18%, O 16%", "motion": "bends C₇H₇ON groups"}, {"frequency_cm-1": 258, "symmetry": "Ag", "relative_intensity": null, "raman_active": true, "kinetic_energy": "C 54%, O 18%, H 16%", "motion": "bends C₇H₇ON groups"}, {"frequency_cm-1": 258, "symmetry": "Au (∥ b)", "relative_intensity": 2, "raman_active": false, "kinetic_energy": "N 51%, Co 47%", "motion": "stretches Co–N"}, {"frequency_cm-1": 268, "symmetry": "Au (∥ b)", "relative_intensity": 1, "raman_active": false, "kinetic_energy": "C 50%, N 17%", "motion": "bends C₇H₇ON groups"}, {"frequency_cm-1": 271, "symmetry": "Ag", "relative_intensity": null, "raman_active": true, "kinetic_energy": "N 96%", "motion": "turns N₃ groups"}, {"frequency_cm-1": 274, "symmetry": "Bu (⊥ b)", "relative_intensity": 0, "raman_active": false, "kinetic_energy": "N 58%, C 25%"}, {"frequency_cm-1": 284, "symmetry": "Bu (⊥ b)", "relative_intensity": 0, "raman_active": false, "kinetic_energy": "N 42%, Co 38%"}, {"frequency_cm-1": 301, "symmetry": "Bu (⊥ b)", "relative_intensity": 4, "raman_active": false, "kinetic_energy": "N 76%, Co 19%", "motion": "stretches Co–N"}, {"frequency_cm-1": 305, "symmetry": "Au (∥ b)", "relative_intensity": 4, "raman_active": false, "kinetic_energy": "N 75%, Co 24%", "motion": "stretches Co–N"}, {"frequency_cm-1": 305, "symmetry": "Bg", "relative_intensity": null, "raman_active": true, "kinetic_energy": "N 95%", "motion": "shifts N₃ groups"}, {"frequency_cm-1": 382, "symmetry": "Ag", "relative_intensity": null, "raman_active": true, "kinetic_energy": "C 52%, O 19%, H 17%", "motion": "bends C₇H₇ON groups"}, {"frequency_cm-1": 386, "symmetry": "Au (∥ b)", "relative_intensity": 0, "raman_active": false, "kinetic_energy": "C 52%, O 18%, H 17%", "motion": "bends C₇H₇ON groups"}, {"frequency_cm-1": 387, "symmetry": "Bg", "relative_intensity": null, "raman_active": true, "kinetic_energy": "C 52%, O 19%, H 17%", "motion": "bends C₇H₇ON groups"}, {"frequency_cm-1": 388, "symmetry": "Bu (⊥ b)", "relative_intensity": 0, "raman_active": false, "kinetic_energy": "C 52%, O 18%, H 17%", "motion": "bends C₇H₇ON groups"}, {"frequency_cm-1": 404, "symmetry": "Ag", "relative_intensity": null, "raman_active": true, "kinetic_energy": "C 67%, H 31%", "motion": "bends C₇H₇ON groups"}, {"frequency_cm-1": 406, "symmetry": "Bu (⊥ b)", "relative_intensity": 0, "raman_active": false, "kinetic_energy": "C 67%, H 30%", "motion": "bends C₇H₇ON groups"}, {"frequency_cm-1": 408, "symmetry": "Bg", "relative_intensity": null, "raman_active": true, "kinetic_energy": "C 68%, H 31%", "motion": "bends C₇H₇ON groups"}, {"frequency_cm-1": 408, "symmetry": "Au (∥ b)", "relative_intensity": 0, "raman_active": false, "kinetic_energy": "C 68%, H 30%", "motion": "bends C₇H₇ON groups"}, {"frequency_cm-1": 444, "symmetry": "Bu (⊥ b)", "relative_intensity": 0, "raman_active": false, "kinetic_energy": "C 53%, N 23%, H 18%", "motion": "bends C₇H₇ON groups"}, {"frequency_cm-1": 446, "symmetry": "Au (∥ b)", "relative_intensity": 0, "raman_active": false, "kinetic_energy": "C 53%, N 22%, H 17%", "motion": "bends C₇H₇ON groups"}, {"frequency_cm-1": 447, "symmetry": "Bg", "relative_intensity": null, "raman_active": true, "kinetic_energy": "C 54%, N 22%, H 17%", "motion": "bends C₇H₇ON groups"}, {"frequency_cm-1": 448, "symmetry": "Ag", "relative_intensity": null, "raman_active": true, "kinetic_energy": "C 53%, N 22%, H 17%", "motion": "bends C₇H₇ON groups"}, {"frequency_cm-1": 481, "symmetry": "Au (∥ b)", "relative_intensity": 0, "raman_active": false, "kinetic_energy": "C 53%, O 23%, H 17%", "motion": "bends C₇H₇ON groups"}, {"frequency_cm-1": 483, "symmetry": "Ag", "relative_intensity": null, "raman_active": true, "kinetic_energy": "C 53%, O 22%, H 17%", "motion": "bends C₇H₇ON groups"}, {"frequency_cm-1": 484, "symmetry": "Bu (⊥ b)", "relative_intensity": 0, "raman_active": false, "kinetic_energy": "C 52%, O 23%, H 18%", "motion": "bends C₇H₇ON groups"}, {"frequency_cm-1": 487, "symmetry": "Bg", "relative_intensity": null, "raman_active": true, "kinetic_energy": "C 52%, O 23%, H 18%", "motion": "bends C₇H₇ON groups"}, {"frequency_cm-1": 599, "symmetry": "Bg", "relative_intensity": null, "raman_active": true, "kinetic_energy": "C 51%, O 22%, H 17%", "motion": "bends C₇H₇ON groups"}, {"frequency_cm-1": 601, "symmetry": "Bu (⊥ b)", "relative_intensity": 1, "raman_active": false, "kinetic_energy": "C 51%, H 23%, O 17%", "motion": "bends C₇H₇ON groups"}, {"frequency_cm-1": 602, "symmetry": "Ag", "relative_intensity": null, "raman_active": true, "kinetic_energy": "C 53%, H 25%, O 15%", "motion": "bends C₇H₇ON groups"}, {"frequency_cm-1": 602, "symmetry": "Bu (⊥ b)", "relative_intensity": 2, "raman_active": false, "kinetic_energy": "C 52%, H 30%", "motion": "bends C₇H₇ON groups"}, {"frequency_cm-1": 604, "symmetry": "Au (∥ b)", "relative_intensity": 1, "raman_active": false, "kinetic_energy": "C 53%, H 21%, O 18%", "motion": "bends C₇H₇ON groups"}, {"frequency_cm-1": 605, "symmetry": "Au (∥ b)", "relative_intensity": 0, "raman_active": false, "kinetic_energy": "C 51%, H 30%", "motion": "bends C₇H₇ON groups"}, {"frequency_cm-1": 607, "symmetry": "Ag", "relative_intensity": null, "raman_active": true, "kinetic_energy": "C 44%, H 23%, N 22%", "motion": "bends C₇H₇ON groups"}, {"frequency_cm-1": 608, "symmetry": "Bg", "relative_intensity": null, "raman_active": true, "kinetic_energy": "C 50%, H 36%", "motion": "bends C₇H₇ON groups"}, {"frequency_cm-1": 620, "symmetry": "Ag", "relative_intensity": null, "raman_active": true, "kinetic_energy": "N 85%", "motion": "bends N₃ groups"}, {"frequency_cm-1": 623, "symmetry": "Bg", "relative_intensity": null, "raman_active": true, "kinetic_energy": "N 96%", "motion": "bends N₃ groups"}, {"frequency_cm-1": 623, "symmetry": "Bu (⊥ b)", "relative_intensity": 0, "raman_active": false, "kinetic_energy": "N 95%", "motion": "bends N₃ groups"}, {"frequency_cm-1": 626, "symmetry": "Au (∥ b)", "relative_intensity": 0, "raman_active": false, "kinetic_energy": "N 97%", "motion": "bends N₃ groups"}, {"frequency_cm-1": 633, "symmetry": "Ag", "relative_intensity": null, "raman_active": true, "kinetic_energy": "N 97%", "motion": "turns N₃ groups"}, {"frequency_cm-1": 634, "symmetry": "Bg", "relative_intensity": null, "raman_active": true, "kinetic_energy": "N 97%", "motion": "turns N₃ groups"}, {"frequency_cm-1": 635, "symmetry": "Bu (⊥ b)", "relative_intensity": 0, "raman_active": false, "kinetic_energy": "N 99%", "motion": "turns N₃ groups"}, {"frequency_cm-1": 636, "symmetry": "Au (∥ b)", "relative_intensity": 0, "raman_active": false, "kinetic_energy": "N 97%", "motion": "turns N₃ groups"}, {"frequency_cm-1": 675, "symmetry": "Bg", "relative_intensity": null, "raman_active": true, "kinetic_energy": "C 90%", "motion": "bends C₇H₇ON groups"}, {"frequency_cm-1": 676, "symmetry": "Ag", "relative_intensity": null, "raman_active": true, "kinetic_energy": "C 89%", "motion": "bends C₇H₇ON groups"}, {"frequency_cm-1": 677, "symmetry": "Au (∥ b)", "relative_intensity": 0, "raman_active": false, "kinetic_energy": "C 88%", "motion": "bends C₇H₇ON groups"}, {"frequency_cm-1": 678, "symmetry": "Bu (⊥ b)", "relative_intensity": 0, "raman_active": false, "kinetic_energy": "C 90%", "motion": "bends C₇H₇ON groups"}, {"frequency_cm-1": 757, "symmetry": "Bg", "relative_intensity": null, "raman_active": true, "kinetic_energy": "C 61%, N 20%, H 19%", "motion": "bends C₇H₇ON groups"}, {"frequency_cm-1": 758, "symmetry": "Ag", "relative_intensity": null, "raman_active": true, "kinetic_energy": "C 62%, N 20%, H 18%", "motion": "bends C₇H₇ON groups"}, {"frequency_cm-1": 758, "symmetry": "Bu (⊥ b)", "relative_intensity": 0, "raman_active": false, "kinetic_energy": "C 61%, N 20%, H 18%", "motion": "bends C₇H₇ON groups"}, {"frequency_cm-1": 759, "symmetry": "Au (∥ b)", "relative_intensity": 0, "raman_active": false, "kinetic_energy": "C 61%, N 20%, H 18%", "motion": "bends C₇H₇ON groups"}, {"frequency_cm-1": 764, "symmetry": "Bg", "relative_intensity": null, "raman_active": true, "kinetic_energy": "C 68%"}, {"frequency_cm-1": 765, "symmetry": "Bu (⊥ b)", "relative_intensity": 0, "raman_active": false, "kinetic_energy": "C 68%"}, {"frequency_cm-1": 766, "symmetry": "Ag", "relative_intensity": null, "raman_active": true, "kinetic_energy": "C 68%"}, {"frequency_cm-1": 766, "symmetry": "Au (∥ b)", "relative_intensity": 0, "raman_active": false, "kinetic_energy": "C 68%"}, {"frequency_cm-1": 839, "symmetry": "Bu (⊥ b)", "relative_intensity": 3, "raman_active": false, "kinetic_energy": "H 76%, C 22%", "motion": "bends C₇H₇ON groups"}, {"frequency_cm-1": 842, "symmetry": "Au (∥ b)", "relative_intensity": 0, "raman_active": false, "kinetic_energy": "H 77%, C 22%", "motion": "bends C₇H₇ON groups"}, {"frequency_cm-1": 842, "symmetry": "Ag", "relative_intensity": null, "raman_active": true, "kinetic_energy": "H 76%, C 22%", "motion": "bends C₇H₇ON groups"}, {"frequency_cm-1": 846, "symmetry": "Bg", "relative_intensity": null, "raman_active": true, "kinetic_energy": "H 77%, C 21%", "motion": "bends C₇H₇ON groups"}, {"frequency_cm-1": 890, "symmetry": "Au (∥ b)", "relative_intensity": 0, "raman_active": false, "kinetic_energy": "H 79%, C 21%", "motion": "bends C₇H₇ON groups"}, {"frequency_cm-1": 892, "symmetry": "Bg", "relative_intensity": null, "raman_active": true, "kinetic_energy": "H 79%, C 21%", "motion": "bends C₇H₇ON groups"}, {"frequency_cm-1": 893, "symmetry": "Bu (⊥ b)", "relative_intensity": 0, "raman_active": false, "kinetic_energy": "H 79%, C 21%", "motion": "bends C₇H₇ON groups"}, {"frequency_cm-1": 896, "symmetry": "Ag", "relative_intensity": null, "raman_active": true, "kinetic_energy": "H 79%, C 21%", "motion": "bends C₇H₇ON groups"}, {"frequency_cm-1": 963, "symmetry": "Ag", "relative_intensity": null, "raman_active": true, "kinetic_energy": "H 45%, C 43%", "motion": "bends C₇H₇ON groups"}, {"frequency_cm-1": 964, "symmetry": "Au (∥ b)", "relative_intensity": 2, "raman_active": false, "kinetic_energy": "H 45%, C 44%", "motion": "bends C₇H₇ON groups"}, {"frequency_cm-1": 964, "symmetry": "Bg", "relative_intensity": null, "raman_active": true, "kinetic_energy": "C 45%, H 43%", "motion": "bends C₇H₇ON groups"}, {"frequency_cm-1": 965, "symmetry": "Bu (⊥ b)", "relative_intensity": 0, "raman_active": false, "kinetic_energy": "H 44%, C 44%", "motion": "bends C₇H₇ON groups"}, {"frequency_cm-1": 998, "symmetry": "Ag", "relative_intensity": null, "raman_active": true, "kinetic_energy": "H 75%, C 24%", "motion": "bends C₇H₇ON groups"}, {"frequency_cm-1": 998, "symmetry": "Au (∥ b)", "relative_intensity": 0, "raman_active": false, "kinetic_energy": "H 76%, C 24%", "motion": "bends C₇H₇ON groups"}, {"frequency_cm-1": 998, "symmetry": "Bg", "relative_intensity": null, "raman_active": true, "kinetic_energy": "H 76%, C 24%", "motion": "bends C₇H₇ON groups"}, {"frequency_cm-1": 1000, "symmetry": "Bu (⊥ b)", "relative_intensity": 0, "raman_active": false, "kinetic_energy": "H 76%, C 23%", "motion": "bends C₇H₇ON groups"}, {"frequency_cm-1": 1008, "symmetry": "Ag", "relative_intensity": null, "raman_active": true, "kinetic_energy": "H 69%, C 31%", "motion": "bends C₇H₇ON groups"}, {"frequency_cm-1": 1009, "symmetry": "Bu (⊥ b)", "relative_intensity": 0, "raman_active": false, "kinetic_energy": "H 69%, C 31%", "motion": "bends C₇H₇ON groups"}, {"frequency_cm-1": 1010, "symmetry": "Bg", "relative_intensity": null, "raman_active": true, "kinetic_energy": "H 69%, C 31%", "motion": "bends C₇H₇ON groups"}, {"frequency_cm-1": 1010, "symmetry": "Au (∥ b)", "relative_intensity": 0, "raman_active": false, "kinetic_energy": "H 69%, C 31%", "motion": "bends C₇H₇ON groups"}, {"frequency_cm-1": 1028, "symmetry": "Ag", "relative_intensity": null, "raman_active": true, "kinetic_energy": "C 55%, N 38%"}, {"frequency_cm-1": 1029, "symmetry": "Au (∥ b)", "relative_intensity": 0, "raman_active": false, "kinetic_energy": "C 55%, N 39%"}, {"frequency_cm-1": 1029, "symmetry": "Bg", "relative_intensity": null, "raman_active": true, "kinetic_energy": "C 55%, N 39%"}, {"frequency_cm-1": 1030, "symmetry": "Bu (⊥ b)", "relative_intensity": 0, "raman_active": false, "kinetic_energy": "C 54%, N 36%"}, {"frequency_cm-1": 1033, "symmetry": "Au (∥ b)", "relative_intensity": 0, "raman_active": false, "kinetic_energy": "C 50%, H 48%", "motion": "bends C₇H₇ON groups"}, {"frequency_cm-1": 1033, "symmetry": "Bg", "relative_intensity": null, "raman_active": true, "kinetic_energy": "C 53%, H 46%", "motion": "bends C₇H₇ON groups"}, {"frequency_cm-1": 1036, "symmetry": "Bu (⊥ b)", "relative_intensity": 0, "raman_active": false, "kinetic_energy": "C 52%, H 44%", "motion": "bends C₇H₇ON groups"}, {"frequency_cm-1": 1038, "symmetry": "Ag", "relative_intensity": null, "raman_active": true, "kinetic_energy": "C 52%, H 46%", "motion": "bends C₇H₇ON groups"}, {"frequency_cm-1": 1081, "symmetry": "Au (∥ b)", "relative_intensity": 0, "raman_active": false, "kinetic_energy": "C 52%, H 43%", "motion": "bends C₇H₇ON groups"}, {"frequency_cm-1": 1081, "symmetry": "Ag", "relative_intensity": null, "raman_active": true, "kinetic_energy": "C 50%, H 45%", "motion": "bends C₇H₇ON groups"}, {"frequency_cm-1": 1081, "symmetry": "Bu (⊥ b)", "relative_intensity": 0, "raman_active": false, "kinetic_energy": "C 53%, H 43%", "motion": "bends C₇H₇ON groups"}, {"frequency_cm-1": 1082, "symmetry": "Bg", "relative_intensity": null, "raman_active": true, "kinetic_energy": "C 55%, H 42%", "motion": "bends C₇H₇ON groups"}, {"frequency_cm-1": 1107, "symmetry": "Au (∥ b)", "relative_intensity": 0, "raman_active": false, "kinetic_energy": "C 61%, H 36%", "motion": "bends C₇H₇ON groups"}, {"frequency_cm-1": 1107, "symmetry": "Ag", "relative_intensity": null, "raman_active": true, "kinetic_energy": "C 64%, H 33%", "motion": "bends C₇H₇ON groups"}, {"frequency_cm-1": 1108, "symmetry": "Bg", "relative_intensity": null, "raman_active": true, "kinetic_energy": "C 59%, H 37%", "motion": "bends C₇H₇ON groups"}, {"frequency_cm-1": 1113, "symmetry": "Bu (⊥ b)", "relative_intensity": 0, "raman_active": false, "kinetic_energy": "C 61%, H 35%", "motion": "bends C₇H₇ON groups"}, {"frequency_cm-1": 1127, "symmetry": "Bg", "relative_intensity": null, "raman_active": true, "kinetic_energy": "H 66%, C 28%", "motion": "bends C₇H₇ON groups"}, {"frequency_cm-1": 1127, "symmetry": "Ag", "relative_intensity": null, "raman_active": true, "kinetic_energy": "H 65%, C 29%", "motion": "bends C₇H₇ON groups"}, {"frequency_cm-1": 1128, "symmetry": "Au (∥ b)", "relative_intensity": 0, "raman_active": false, "kinetic_energy": "H 65%, C 29%", "motion": "bends C₇H₇ON groups"}, {"frequency_cm-1": 1129, "symmetry": "Bu (⊥ b)", "relative_intensity": 0, "raman_active": false, "kinetic_energy": "H 64%, C 30%", "motion": "bends C₇H₇ON groups"}, {"frequency_cm-1": 1225, "symmetry": "Bu (⊥ b)", "relative_intensity": 0, "raman_active": false, "kinetic_energy": "H 78%, C 22%", "motion": "bends C₇H₇ON groups"}, {"frequency_cm-1": 1225, "symmetry": "Au (∥ b)", "relative_intensity": 0, "raman_active": false, "kinetic_energy": "H 78%, C 22%", "motion": "bends C₇H₇ON groups"}, {"frequency_cm-1": 1229, "symmetry": "Ag", "relative_intensity": null, "raman_active": true, "kinetic_energy": "H 78%, C 21%", "motion": "bends C₇H₇ON groups"}, {"frequency_cm-1": 1230, "symmetry": "Bg", "relative_intensity": null, "raman_active": true, "kinetic_energy": "H 78%, C 22%", "motion": "bends C₇H₇ON groups"}, {"frequency_cm-1": 1271, "symmetry": "Au (∥ b)", "relative_intensity": 12, "raman_active": false, "kinetic_energy": "C 73%, H 26%", "motion": "stretches C–C antisymmetrically"}, {"frequency_cm-1": 1271, "symmetry": "Bg", "relative_intensity": null, "raman_active": true, "kinetic_energy": "C 73%, H 26%", "motion": "stretches C–C antisymmetrically"}, {"frequency_cm-1": 1276, "symmetry": "Ag", "relative_intensity": null, "raman_active": true, "kinetic_energy": "C 72%, H 27%", "motion": "stretches C–C antisymmetrically"}, {"frequency_cm-1": 1276, "symmetry": "Bu (⊥ b)", "relative_intensity": 8, "raman_active": false, "kinetic_energy": "C 71%, H 28%", "motion": "stretches C–C antisymmetrically"}, {"frequency_cm-1": 1313, "symmetry": "Ag", "relative_intensity": null, "raman_active": true, "kinetic_energy": "C 67%, N 30%", "motion": "stretches C–N antisymmetrically"}, {"frequency_cm-1": 1313, "symmetry": "Bu (⊥ b)", "relative_intensity": 1, "raman_active": false, "kinetic_energy": "C 68%, N 29%", "motion": "stretches C–N antisymmetrically"}, {"frequency_cm-1": 1317, "symmetry": "Bg", "relative_intensity": null, "raman_active": true, "kinetic_energy": "C 67%, N 30%", "motion": "stretches C–N antisymmetrically"}, {"frequency_cm-1": 1318, "symmetry": "Au (∥ b)", "relative_intensity": 0, "raman_active": false, "kinetic_energy": "C 68%, N 29%", "motion": "stretches C–N antisymmetrically"}, {"frequency_cm-1": 1340, "symmetry": "Bu (⊥ b)", "relative_intensity": 0, "raman_active": false, "kinetic_energy": "H 73%, C 22%", "motion": "bends C₇H₇ON groups"}, {"frequency_cm-1": 1341, "symmetry": "Au (∥ b)", "relative_intensity": 0, "raman_active": false, "kinetic_energy": "H 74%, C 21%", "motion": "bends C₇H₇ON groups"}, {"frequency_cm-1": 1342, "symmetry": "Bg", "relative_intensity": null, "raman_active": true, "kinetic_energy": "H 74%, C 22%", "motion": "bends C₇H₇ON groups"}, {"frequency_cm-1": 1342, "symmetry": "Ag", "relative_intensity": null, "raman_active": true, "kinetic_energy": "H 74%, C 21%", "motion": "bends C₇H₇ON groups"}, {"frequency_cm-1": 1356, "symmetry": "Ag", "relative_intensity": null, "raman_active": true, "kinetic_energy": "H 70%, C 29%", "motion": "bends C₇H₇ON groups"}, {"frequency_cm-1": 1358, "symmetry": "Bu (⊥ b)", "relative_intensity": 0, "raman_active": false, "kinetic_energy": "H 72%, C 27%", "motion": "bends C₇H₇ON groups"}, {"frequency_cm-1": 1362, "symmetry": "Bg", "relative_intensity": null, "raman_active": true, "kinetic_energy": "H 73%, C 27%", "motion": "bends C₇H₇ON groups"}, {"frequency_cm-1": 1363, "symmetry": "Au (∥ b)", "relative_intensity": 5, "raman_active": false, "kinetic_energy": "H 72%, C 28%", "motion": "bends C₇H₇ON groups"}, {"frequency_cm-1": 1376, "symmetry": "Bg", "relative_intensity": null, "raman_active": true, "kinetic_energy": "N 100%", "motion": "stretches N–N symmetrically"}, {"frequency_cm-1": 1377, "symmetry": "Bu (⊥ b)", "relative_intensity": 0, "raman_active": false, "kinetic_energy": "N 99%", "motion": "stretches N–N symmetrically"}, {"frequency_cm-1": 1377, "symmetry": "Ag", "relative_intensity": null, "raman_active": true, "kinetic_energy": "N 99%", "motion": "stretches N–N symmetrically"}, {"frequency_cm-1": 1378, "symmetry": "Au (∥ b)", "relative_intensity": 0, "raman_active": false, "kinetic_energy": "N 100%", "motion": "stretches N–N symmetrically"}, {"frequency_cm-1": 1432, "symmetry": "Au (∥ b)", "relative_intensity": 4, "raman_active": false, "kinetic_energy": "C 51%, H 39%", "motion": "stretches C–C"}, {"frequency_cm-1": 1433, "symmetry": "Bu (⊥ b)", "relative_intensity": 2, "raman_active": false, "kinetic_energy": "C 50%, H 41%", "motion": "stretches C–C"}, {"frequency_cm-1": 1433, "symmetry": "Bg", "relative_intensity": null, "raman_active": true, "kinetic_energy": "C 50%, H 40%", "motion": "stretches C–C"}, {"frequency_cm-1": 1433, "symmetry": "Ag", "relative_intensity": null, "raman_active": true, "kinetic_energy": "C 50%, H 40%", "motion": "stretches C–C"}, {"frequency_cm-1": 1449, "symmetry": "Bu (⊥ b)", "relative_intensity": 2, "raman_active": false, "kinetic_energy": "H 92%", "motion": "bends C₇H₇ON groups"}, {"frequency_cm-1": 1451, "symmetry": "Ag", "relative_intensity": null, "raman_active": true, "kinetic_energy": "H 93%", "motion": "bends C₇H₇ON groups"}, {"frequency_cm-1": 1456, "symmetry": "Au (∥ b)", "relative_intensity": 0, "raman_active": false, "kinetic_energy": "H 94%", "motion": "bends C₇H₇ON groups"}, {"frequency_cm-1": 1457, "symmetry": "Bg", "relative_intensity": null, "raman_active": true, "kinetic_energy": "H 94%", "motion": "bends C₇H₇ON groups"}, {"frequency_cm-1": 1465, "symmetry": "Au (∥ b)", "relative_intensity": 0, "raman_active": false, "kinetic_energy": "H 94%", "motion": "bends C₇H₇ON groups"}, {"frequency_cm-1": 1466, "symmetry": "Ag", "relative_intensity": null, "raman_active": true, "kinetic_energy": "H 95%", "motion": "bends C₇H₇ON groups"}, {"frequency_cm-1": 1466, "symmetry": "Bu (⊥ b)", "relative_intensity": 2, "raman_active": false, "kinetic_energy": "H 95%", "motion": "bends C₇H₇ON groups"}, {"frequency_cm-1": 1468, "symmetry": "Bg", "relative_intensity": null, "raman_active": true, "kinetic_energy": "H 94%", "motion": "bends C₇H₇ON groups"}, {"frequency_cm-1": 1515, "symmetry": "Bu (⊥ b)", "relative_intensity": 0, "raman_active": false, "kinetic_energy": "C 53%, H 42%"}, {"frequency_cm-1": 1516, "symmetry": "Au (∥ b)", "relative_intensity": 0, "raman_active": false, "kinetic_energy": "C 53%, H 42%"}, {"frequency_cm-1": 1516, "symmetry": "Ag", "relative_intensity": null, "raman_active": true, "kinetic_energy": "C 53%, H 42%"}, {"frequency_cm-1": 1516, "symmetry": "Bg", "relative_intensity": null, "raman_active": true, "kinetic_energy": "C 53%, H 42%"}, {"frequency_cm-1": 1584, "symmetry": "Bg", "relative_intensity": null, "raman_active": true, "kinetic_energy": "C 79%", "motion": "stretches C–C"}, {"frequency_cm-1": 1584, "symmetry": "Au (∥ b)", "relative_intensity": 0, "raman_active": false, "kinetic_energy": "C 79%", "motion": "stretches C–C"}, {"frequency_cm-1": 1585, "symmetry": "Ag", "relative_intensity": null, "raman_active": true, "kinetic_energy": "C 79%", "motion": "stretches C–C"}, {"frequency_cm-1": 1585, "symmetry": "Bu (⊥ b)", "relative_intensity": 2, "raman_active": false, "kinetic_energy": "C 79%", "motion": "stretches C–C"}, {"frequency_cm-1": 1632, "symmetry": "Bu (⊥ b)", "relative_intensity": 0, "raman_active": false, "kinetic_energy": "C 85%", "motion": "stretches C–C antisymmetrically"}, {"frequency_cm-1": 1632, "symmetry": "Bg", "relative_intensity": null, "raman_active": true, "kinetic_energy": "C 85%", "motion": "stretches C–C antisymmetrically"}, {"frequency_cm-1": 1633, "symmetry": "Ag", "relative_intensity": null, "raman_active": true, "kinetic_energy": "C 85%", "motion": "stretches C–C antisymmetrically"}, {"frequency_cm-1": 1633, "symmetry": "Au (∥ b)", "relative_intensity": 0, "raman_active": false, "kinetic_energy": "C 85%", "motion": "stretches C–C antisymmetrically"}, {"frequency_cm-1": 1706, "symmetry": "Ag", "relative_intensity": null, "raman_active": true, "kinetic_energy": "C 65%, O 33%", "motion": "stretches C–O"}, {"frequency_cm-1": 1711, "symmetry": "Au (∥ b)", "relative_intensity": 0, "raman_active": false, "kinetic_energy": "C 64%, O 33%", "motion": "stretches C–O"}, {"frequency_cm-1": 1715, "symmetry": "Bg", "relative_intensity": null, "raman_active": true, "kinetic_energy": "C 65%, O 33%", "motion": "stretches C–O"}, {"frequency_cm-1": 1719, "symmetry": "Bu (⊥ b)", "relative_intensity": 26, "raman_active": false, "kinetic_energy": "C 64%, O 33%", "motion": "stretches C–O"}, {"frequency_cm-1": 2072, "symmetry": "Ag", "relative_intensity": null, "raman_active": true, "kinetic_energy": "N 100%", "motion": "stretches N–N antisymmetrically"}, {"frequency_cm-1": 2117, "symmetry": "Bu (⊥ b)", "relative_intensity": 44, "raman_active": false, "kinetic_energy": "N 100%", "motion": "stretches N–N antisymmetrically"}, {"frequency_cm-1": 2128, "symmetry": "Au (∥ b)", "relative_intensity": 100, "raman_active": false, "kinetic_energy": "N 100%", "motion": "stretches N–N antisymmetrically"}, {"frequency_cm-1": 2160, "symmetry": "Bg", "relative_intensity": null, "raman_active": true, "kinetic_energy": "N 100%", "motion": "stretches N–N antisymmetrically"}, {"frequency_cm-1": 3029, "symmetry": "Bu (⊥ b)", "relative_intensity": 0, "raman_active": false, "kinetic_energy": "H 97%", "motion": "stretches C–H symmetrically"}, {"frequency_cm-1": 3029, "symmetry": "Ag", "relative_intensity": null, "raman_active": true, "kinetic_energy": "H 97%", "motion": "stretches C–H symmetrically"}, {"frequency_cm-1": 3032, "symmetry": "Au (∥ b)", "relative_intensity": 0, "raman_active": false, "kinetic_energy": "H 97%", "motion": "stretches C–H symmetrically"}, {"frequency_cm-1": 3032, "symmetry": "Bg", "relative_intensity": null, "raman_active": true, "kinetic_energy": "H 97%", "motion": "stretches C–H symmetrically"}, {"frequency_cm-1": 3098, "symmetry": "Au (∥ b)", "relative_intensity": 0, "raman_active": false, "kinetic_energy": "H 91%", "motion": "stretches C–H antisymmetrically"}, {"frequency_cm-1": 3099, "symmetry": "Bg", "relative_intensity": null, "raman_active": true, "kinetic_energy": "H 91%", "motion": "stretches C–H antisymmetrically"}, {"frequency_cm-1": 3099, "symmetry": "Bu (⊥ b)", "relative_intensity": 0, "raman_active": false, "kinetic_energy": "H 91%", "motion": "stretches C–H antisymmetrically"}, {"frequency_cm-1": 3100, "symmetry": "Ag", "relative_intensity": null, "raman_active": true, "kinetic_energy": "H 91%", "motion": "stretches C–H antisymmetrically"}, {"frequency_cm-1": 3149, "symmetry": "Au (∥ b)", "relative_intensity": 0, "raman_active": false, "kinetic_energy": "H 91%", "motion": "stretches C–H antisymmetrically"}, {"frequency_cm-1": 3149, "symmetry": "Bg", "relative_intensity": null, "raman_active": true, "kinetic_energy": "H 91%", "motion": "stretches C–H antisymmetrically"}, {"frequency_cm-1": 3149, "symmetry": "Ag", "relative_intensity": null, "raman_active": true, "kinetic_energy": "H 91%", "motion": "stretches C–H antisymmetrically"}, {"frequency_cm-1": 3150, "symmetry": "Bu (⊥ b)", "relative_intensity": 0, "raman_active": false, "kinetic_energy": "H 91%", "motion": "stretches C–H antisymmetrically"}, {"frequency_cm-1": 3180, "symmetry": "Ag", "relative_intensity": null, "raman_active": true, "kinetic_energy": "H 92%", "motion": "stretches C–H"}, {"frequency_cm-1": 3180, "symmetry": "Au (∥ b)", "relative_intensity": 0, "raman_active": false, "kinetic_energy": "H 92%", "motion": "stretches C–H"}, {"frequency_cm-1": 3181, "symmetry": "Bu (⊥ b)", "relative_intensity": 2, "raman_active": false, "kinetic_energy": "H 92%", "motion": "stretches C–H"}, {"frequency_cm-1": 3181, "symmetry": "Bg", "relative_intensity": null, "raman_active": true, "kinetic_energy": "H 92%", "motion": "stretches C–H"}, {"frequency_cm-1": 3193, "symmetry": "Au (∥ b)", "relative_intensity": 0, "raman_active": false, "kinetic_energy": "H 92%", "motion": "stretches C–H"}, {"frequency_cm-1": 3193, "symmetry": "Ag", "relative_intensity": null, "raman_active": true, "kinetic_energy": "H 92%", "motion": "stretches C–H"}, {"frequency_cm-1": 3193, "symmetry": "Bu (⊥ b)", "relative_intensity": 0, "raman_active": false, "kinetic_energy": "H 92%", "motion": "stretches C–H"}, {"frequency_cm-1": 3193, "symmetry": "Bg", "relative_intensity": null, "raman_active": true, "kinetic_energy": "H 92%", "motion": "stretches C–H"}, {"frequency_cm-1": 3196, "symmetry": "Ag", "relative_intensity": null, "raman_active": true, "kinetic_energy": "H 91%", "motion": "stretches C–H"}, {"frequency_cm-1": 3196, "symmetry": "Bu (⊥ b)", "relative_intensity": 0, "raman_active": false, "kinetic_energy": "H 91%", "motion": "stretches C–H"}, {"frequency_cm-1": 3196, "symmetry": "Bg", "relative_intensity": null, "raman_active": true, "kinetic_energy": "H 91%", "motion": "stretches C–H"}, {"frequency_cm-1": 3196, "symmetry": "Au (∥ b)", "relative_intensity": 0, "raman_active": false, "kinetic_energy": "H 91%", "motion": "stretches C–H"}, {"frequency_cm-1": 3219, "symmetry": "Ag", "relative_intensity": null, "raman_active": true, "kinetic_energy": "H 92%", "motion": "stretches C–H"}, {"frequency_cm-1": 3219, "symmetry": "Bg", "relative_intensity": null, "raman_active": true, "kinetic_energy": "H 92%", "motion": "stretches C–H"}, {"frequency_cm-1": 3219, "symmetry": "Bu (⊥ b)", "relative_intensity": 0, "raman_active": false, "kinetic_energy": "H 92%", "motion": "stretches C–H"}, {"frequency_cm-1": 3220, "symmetry": "Au (∥ b)", "relative_intensity": 0, "raman_active": false, "kinetic_energy": "H 92%", "motion": "stretches C–H"}]}, "ground_state": {"method": "r²SCAN+rVV10", "program": "dft", "energy_above_hull_meV_per_atom": 288, "magnetic_order": "antiferromagnetic"}, "notes_on_the_results": {"notes": ["The Born charges, as means over directions and each element's atoms, are 2.48 for Co, 0.15 for C, −1.20 for O, −0.46 for N and 0.11 for H. A line's dipole needn't follow from the mean Born charges, since their principal values run from 1.22 to 3.31 for Co, from −0.94 to 2.65 for C, from −2.11 to −0.54 for O and from −3.36 to 4.59 for N.", "The lowest vibration at Γ, at 47 cm⁻¹, is too near zero to tell whether the crystal would distort."]}, "run_times": {"this_property": ["r²SCAN+rVV10 finite-difference Γ-point phonons with their ground state (78 atoms, 36 k-points, spin-polarised): 1.8 h on 16 vCPUs (AMD EPYC).", "r²SCAN+rVV10 single point with Berry-phase polarisation, 118 runs (78 atoms, 100 k-points, spin-polarised): 1.8 to 23 min each on 16 vCPUs, summing to 9.4 h.", "HSE06 single point (78 atoms, 12 k-points, spin-polarised): 4.2 min on 16 vCPUs (Intel Xeon).", "HSE06 DFPT permittivity and Born charges with their ground state (78 atoms, 12 k-points, further k-points of its own for the field's response, spin-polarised): 32 min on 32 vCPUs (Intel Xeon).", "Together these used 198 vCPU-hours."]}}